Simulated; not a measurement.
{"guest": "Mg", "face": "θ-CuAl₂(001)", "about": "Mg in place of Al, from the face inwards. That bears on whether it gathers at the face of a growing film of CuAl2, or is buried in it. The face was cut from the crystal with a = 6.04, c = 4.87 Å, with Al outermost.", "method": "Plane-wave PAW DFT in VASP 6.6.1, with its usual datasets at 450 eV. rev-vdW-DF2 made the structures, from the proposals of the learned potential PET-MAD. RPBE, BEEF-vdW and r²SCAN+rVV10 are single points on those, with all lengths scaled to each one's own lattice. The face is an ideal one, in a small cell with no other defect, and energies are electronic unless they say otherwise. The slab is Al48Cu20, 11.9 Å thick with its lowest 24 atoms held, in a cell of 0.73 nm² by 25.7 Å. Its k-mesh is 3×3 for structures and 4×4 shifted for energies, which are extrapolated from a Gaussian smearing of 0.2 eV, and have a dipole correction. The slab's runs have no spin, and each state was tested for a magnet from one start in rev-vdW-DF2. Against rev-vdW-DF2's, lengths are +1.1% in RPBE, +0.4% in BEEF-vdW, -1.1% in r²SCAN+rVV10. The guest is counted from solid Mg, and the atom that it replaces from solid Al, which needn't be in equilibrium with this compound.", "search": "One Al atom was replaced in each of 3 of its planes. At each site, PET-MAD relaxed 32 starts up to 1.5 Å off the site, and DFT the lowest one or two that stayed within 2.4 Å of it and left the other atoms on theirs. Any structure in which whole planes of the film had slid was set aside, even if lower, since these values are for the unfaulted film. The guest may be lower between the atoms, on top of the face, or where a neighbour has filled the site, none of which is sought here, and nor is any barrier.", "known_errors": ["Our check against measurements, mostly quoted ones, had only lone atoms in pure metals, with no halogen and only two on a lattice site. It added the interstitials' zero-point energies. For the deepest H's energy against the enthalpy of solution in the bulk, in 14 cases (H), rev-vdW-DF2 was off by a mean 0.11 eV (24% of their mean size), and by 21% in the changes between them, which met our mark. The first figure is 42% in RPBE, 52% in BEEF-vdW and 23% in r²SCAN+rVV10. For the face's state against the deepest, beside the enthalpy of segregation, in 15 cases (C, S, Si and H), rev-vdW-DF2 was off by a mean 0.29 eV (23% of their mean size), and by 56% in the changes between them, which missed our mark. The first figure is 25% in RPBE, 25% in BEEF-vdW and 30% in r²SCAN+rVV10. Those on a lattice site were off by 0.70 eV (50%) and 0.75 eV (79%), against measurements that we had marked beforehand as weak.", "In random samples, the differences between a case's states and tops moved by a mean 0.01 eV (1% of their mean size) and at most 0.10 eV, in 174 cases, with two more k-points each way in rev-vdW-DF2. Lone atoms' formation energies then moved by a mean 0.01 eV (1% of their mean size) and at most 0.14 eV, in 171 cases. The Bader charges' grid wasn't tested.", "Our DFT code, a second code with its own datasets, differed on the energies between states and tops by a mean 0.02 eV (1% of their mean size) and at most 0.14 eV, in 122 cases, and in r²SCAN+rVV10 by a mean 0.02 eV (1% of their mean size) and at most 0.15 eV, in 122 cases. It didn't repeat the formation energies.", "On lattice sites, a larger slab moved those differences in rev-vdW-DF2 by a mean 0.11 eV (13% of their mean size) and at most 0.53 eV, in 18 cases, and the formation energies by a mean 0.09 eV (5% of their mean size) and at most 0.59 eV, in 20 cases.", "Between the atoms, a larger slab moved those differences in rev-vdW-DF2 by a mean 0.08 eV (4% of their mean size) and at most 0.37 eV, in 9 cases, and the formation energies by a mean 0.05 eV (4% of their mean size) and at most 0.20 eV, in 9 cases.", "With three times the starts, on the same potential, 1 of 119 states and 1 of 15 tops were new or over 0.05 eV lower."], "sites": [{"site_under_the_outermost_atoms_Å": 0.0, "the_guest_lies": "in the site", "formation_energy_eV": {"rev-vdW-DF2": -0.26, "RPBE": -0.21, "BEEF-vdW": -0.25, "r²SCAN+rVV10": -0.28, "range": "0.07 eV, 28% of their mean size", "signs": "agree"}, "energy_over_that_at_4.7_Å_eV": {"rev-vdW-DF2": -0.3, "RPBE": -0.26, "BEEF-vdW": -0.3, "r²SCAN+rVV10": -0.38, "range": "0.12 eV, 39% of their mean size", "signs": "agree"}, "in_rev-vdW-DF2": {"move_off_the_site_Å": 0.43, "height_over_the_clean_face's_outermost_atoms_Å": 0.4, "nearest_neighbours_Å": {"Cu": [2.65, 2.65], "Al": [2.8, 3.0, 3.13, 3.13]}, "bader_charge_e": 1.27, "largest_move_of_a_film_atom_Å": 0.1, "it_and_its_neighbours_Å": "Mg 0.00 0.00 0.40; Cu -0.66 2.17 -0.97; Cu -0.67 -2.17 -0.97; Al 2.78 0.00 0.05; Al -1.41 0.00 -2.26; Al -2.81 -1.32 -0.01; Al -2.81 1.33 -0.01"}}, {"site_under_the_outermost_atoms_Å": 2.3, "the_guest_lies": "in the site", "formation_energy_eV": {"rev-vdW-DF2": 0.17, "RPBE": 0.2, "BEEF-vdW": 0.19, "r²SCAN+rVV10": 0.24, "range": "0.07 eV, 35% of their mean size", "signs": "agree"}, "energy_over_that_at_4.7_Å_eV": {"rev-vdW-DF2": 0.14, "RPBE": 0.15, "BEEF-vdW": 0.15, "r²SCAN+rVV10": 0.14, "range": "0.01 eV, 7% of their mean size", "signs": "agree"}, "in_rev-vdW-DF2": {"move_off_the_site_Å": 0.03, "height_over_the_clean_face's_outermost_atoms_Å": -2.3, "nearest_neighbours_Å": {"Cu": [2.61, 2.61, 2.67, 2.67], "Al": [2.78, 2.86, 2.91, 2.98, 2.98, 3.05, 3.05]}, "bader_charge_e": 1.47, "largest_move_of_a_film_atom_Å": 0.12, "it_and_its_neighbours_Å": "Mg 0.00 0.00 -2.30; Cu -0.83 -2.18 -3.47; Cu -0.83 2.18 -3.47; Cu -0.80 2.15 -0.94; Cu -0.80 -2.15 -0.93; Al 2.78 0.00 -2.27; Al -1.69 0.00 0.00; Al -1.61 0.00 -4.72; Al 1.37 -1.30 0.00; Al 1.37 1.31 0.01; Al 1.32 -1.36 -4.68; Al 1.32 1.36 -4.68"}}, {"site_under_the_outermost_atoms_Å": 4.7, "the_guest_lies": "in the site", "formation_energy_eV": {"rev-vdW-DF2": 0.04, "RPBE": 0.05, "BEEF-vdW": 0.05, "r²SCAN+rVV10": 0.1, "range": "0.06 eV, of values near zero", "signs": "agree"}, "in_rev-vdW-DF2": {"move_off_the_site_Å": 0.08, "height_over_the_clean_face's_outermost_atoms_Å": -4.68, "nearest_neighbours_Å": {"Cu": [2.63, 2.63, 2.64, 2.64], "Al": [2.86, 2.92, 2.93, 3.05, 3.05, 3.05, 3.06, 3.18, 3.18]}, "bader_charge_e": 1.47, "largest_move_of_a_film_atom_Å": 0.23, "it_and_its_neighbours_Å": "Mg 0.00 0.00 -4.68; Cu 0.85 2.18 -5.89; Cu 0.85 -2.18 -5.89; Cu 0.84 -2.17 -3.42; Cu 0.84 2.17 -3.42; Al -2.86 0.00 -4.66; Al 1.62 0.00 -2.25; Al 1.64 0.00 -7.11; Al -1.29 1.36 -7.09; Al -1.29 -1.36 -7.09; Al -1.31 1.35 -2.27; Al -1.31 -1.35 -2.27; Al -1.30 -2.90 -4.68; Al -1.30 2.90 -4.68"}}], "doubts": ["Some of these results are doubtful; see the notes after them."], "notes_on_the_results": {"doubts": ["The state at 0.0 Å may be a magnet, as its test with spin gave no usable energy."]}, "run_times": ["rev-vdW-DF2 single points on a crystal at several volumes in VASP, 3 runs (1 to 6 atoms): 364 to 532 s each on 16 vCPUs (AMD EPYC).", "RPBE single points on a crystal at several volumes in VASP, 3 runs (1 to 6 atoms): 19 to 125 s each on 16 vCPUs (AMD EPYC).", "BEEF-vdW single points on a crystal at several volumes in VASP, 3 runs (1 to 6 atoms): 347 to 625 s each on 16 vCPUs (AMD EPYC).", "r²SCAN+rVV10 single points on a crystal at several volumes in VASP, 3 runs (1 to 6 atoms): 100 to 693 s each on 16 vCPUs (AMD EPYC).", "a search with the learned potential PET-MAD, 4 runs (68 atoms): 65 to 86 s each on 16 vCPUs (AMD EPYC).", "rev-vdW-DF2 relaxation of a slab in VASP, with the learned potential PET-MAD choosing the steps, 6 runs (68 atoms): 525 to 1,052 s each on 16 vCPUs (AMD EPYC, Intel Xeon).", "rev-vdW-DF2 single point on a slab in VASP, with Bader's charges by critic2, 4 runs (68 atoms): 302 to 481 s each on 16 vCPUs (AMD EPYC, Intel Xeon).", "RPBE, BEEF-vdW and r²SCAN+rVV10 single points on a slab in VASP, 4 runs (68 atoms): 2,269 to 3,143 s each on 16 vCPUs (AMD EPYC, Intel Xeon).", "rev-vdW-DF2 test for spin in VASP, 4 runs (68 atoms): 1,419 to 2,000 s each on 16 vCPUs (AMD EPYC, Intel Xeon)."]}